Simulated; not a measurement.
{"formula": "GdCoAl4Si2", "space_group": "P4/mmm", "property": "magnetic ground state among collinear orders", "method": {"name": "r²SCAN", "program": "dft", "known_error": "On compounds whose moments are Gd's in our tests, it told rightly whether a magnet has a net moment or is an antiferromagnet in 74 of 88, and gave a net moment to 14 of the 68 antiferromagnets. Its competing phases and elements may have used any of our builds. Put on one zero, their energies agreed within 0.13 meV per atom in nine of ten, but about one magnetic run in fifty ended in another state."}, "notes": ["The moments are spins alone, and a site's is that within a sphere whose radius is about 0.4 of its atom's shortest bond.", "r²SCAN puts the magnetic metals Cr, Fe and Co too low in energy beside many of their compounds, so one that has been made can seem unstable, most of all where that element is among its competing phases.", "r²SCAN can choose the wrong magnetic order in a metal."], "caution": "Some of these results are doubtful; see the notes after them.", "structure": {"cell": {"a": 4.069, "c": 8.08}, "sites": [["Gd", "1a", 0, 0, 0], ["Co", "1b", 0, 0, 0.5], ["Al", "4i", 0, 0.5, 0.3401], ["Si", "2h", 0.5, 0.5, 0.1422]], "relaxed_in": "r²SCAN", "starting_structure": "a guess, made by putting other elements into another crystal's structure, and relaxing or resizing it with learned potentials"}, "values": {"magnetic_order": "antiferromagnetic", "kind_of_order_is_decided_in_this_method": true, "net_moment_μB_per_formula_unit": 0.0, "site_moments_μB": {"Gd": [7.06, -7.06]}, "list_of_orders": [{"order": "the ground state's order (spins opposed in half of the Gd–Gd pairs at 4.07 Å and all at 8.08 Å)", "energy_meV_per_magnetic_atom": -10.9}, {"order": "spins opposed in half of the Gd–Gd pairs at 4.07 Å and none at 8.08 Å", "energy_meV_per_magnetic_atom": -7.8}, {"order": "parallel spins", "energy_meV_per_magnetic_atom": 0}, {"order": "spins opposed in none of the Gd–Gd pairs at 4.07 Å and all at 8.08 Å", "energy_meV_per_magnetic_atom": 1.0}, {"order": "spins opposed in all of the Gd–Gd pairs at 4.07 Å and all at 8.08 Å", "energy_meV_per_magnetic_atom": 2.7}]}, "ground_state": {"method": "r²SCAN", "program": "dft", "energy_above_hull_meV_per_atom": 14}, "notes_on_the_results": {"notes": ["By their coarse meshes of k-points, the list's energies can be several meV off.", "Spins are opposed in half of the Gd–Gd pairs at 4.07 Å and in all at 5.75 Å. The spins form alternating (101) layers, 3.6 Å apart.", "This is the lowest state found from six collinear starts. The list's distances and energies, per Gd, are from rougher runs with fewer k-points, on the structure relaxed from parallel spins. With the full k-points, and relaxed only where that promised a gain, this state lies 10.2 meV per Gd below parallel spins. Relaxing this order promised next to no gain, so its structure is the one to which the parallel start relaxed. The list leaves out further states, from +4.5 up."]}}